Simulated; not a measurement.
{"formula": "Li5InBr8", "space_group": "F-43m", "property": "effective masses", "method": {"name": "r²SCAN+rVV10 without spin–orbit coupling or phonons, as the bare bands' conductivity masses, averaged over each edge's carriers at 300 K", "program": "The DFT code and BoltzTraP2 26.3.1", "known_error": "In our tests against HSE06 with spin–orbit coupling, r²SCAN's mean masses were 8% off for the electrons of 12 semiconductors and 13% off for the holes of nine, which were mostly too light."}, "notes": ["The distance to the next band is the least at one k-point, among the states within 0.1 eV of the edge.", "Spin–orbit coupling on its heavy atoms can change the masses markedly.", "Spin–orbit coupling splits a degenerate valence top, and in our tests on nine cubic crystals made the holes' density-of-states mass 1.8 times lighter.", "The remaining notes are on the crystal's structure and ground state.", "The gap of a halide in r²SCAN+rVV10 is typically 25 to 35% too narrow, by our tests."], "values": {"electron_mass_mₑ": 0.32, "electron_density_of_states_mass_mₑ": 0.31, "effective_density_of_conduction_states_at_300_K_per_cm3": 4.4e+18, "conduction_bottom_at": "Γ", "distance_to_the_next_conduction_band_eV": 3.28, "hole_mass_mₑ": 2.2, "hole_density_of_states_mass_mₑ": 7.0, "effective_density_of_valence_states_at_300_K_per_cm3": 4.7e+20, "valence_top_at": "Γ", "distance_to_the_next_valence_band_eV": 0.0}, "structure": {"cell": {"a": 11.162}, "sites": [["Li", "4a", 0, 0, 0], ["Li", "16e", 0.6422, 0.6422, 0.6422], ["In", "4c", 0.25, 0.25, 0.25], ["Br", "16e", 0.3814, 0.3814, 0.3814], ["Br", "16e", 0.8709, 0.8709, 0.8709]], "relaxed_in": "r²SCAN+rVV10", "starting_structure": "a calculated one from the Alexandria database"}, "ground_state": {"method": "r²SCAN+rVV10", "program": "dft", "energy_above_hull_meV_per_atom": 47, "magnetic_order": "none"}, "notes_on_the_results": {"notes": ["Three bands meet at the valence top, to within 5 meV."]}, "run_times": {"this_property": ["r²SCAN+rVV10 single point with band energies, 2 runs (14 atoms, 3×3×3 k-mesh): 7 s (bands at 10 k-points) and 17 s (bands at 16 k-points) on 4 vCPUs (Intel Xeon).", "r²SCAN+rVV10 single point with band energies, 4 runs (14 atoms, 3×3×3 k-mesh): from 14 s (bands at 80 k-points) to 31 s (bands at 320 k-points) on 16 vCPUs (Intel Xeon), summing to 87 s.", "BoltzTraP2, band interpolation and Boltzmann transport (14 atoms, 9 bands, 261 irreducible k-points): 9 s on 4 vCPUs (AMD EPYC).", "Together these used 25 vCPU-minutes."]}}